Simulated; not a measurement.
{"formula": "Ti2Pt3Cu4", "space_group": "C2/m", "property": "orbital make-up of the electronic states", "method": {"name": "r²SCAN, with Löwdin's projections of the states", "program": "our DFT code", "known_error": "In our tests on 61 crystals, our DFT code and VASP agreed within 0.05 eV on a centre and 1 point on a share nine times in ten, but another choice of orbitals often changes a share by 10 to 60% of itself, and typically moves a centre by 0.1 eV, or by 0.3 for an early metal's d and 0.7 for a metal's p."}, "notes": ["Our DFT code projects the states on free atoms' orbitals, made orthogonal by Löwdin's method, and our own script averages over energy, so counts and shares are approximate.", "A shell's centre is the mean energy of the middle 80% of its filled states, over all its element's atoms, and its marks are the means around their 10% and 90% points. Its count includes its share of the bonds, so a formally empty shell has one too.", "Energies are from the Fermi level, and states are counted down to −12 eV, or −17 for Ti 3d. A shell may have gaps between its marks, so its centre is a mean and needn't be a level. Weight in a distant band can pull a mark far out, and the centre too.", "Densities of states are of both spins, and are converged to about 5%, except beside narrow peaks and in dips. Those at the Fermi level are averaged over about 0.1 eV, so beside a steep edge they take in its tail.", "The rest of the states lies in shells that aren't named, such as most elements' outer s, or in no orbital, as between the atoms. Most metals' empty p shells aren't projected on, so their neighbours' counts and shares take in part of that weight.", "These states are calculated without spin–orbit coupling, which would split Pt 5d."], "structure": {"cell": {"a": 8.668, "b": 3.742, "c": 8.148, "beta": 111.4}, "sites": [["Ti", "4i", 0.3327, 0, 0.772], ["Pt", "2a", 0, 0, 0], ["Pt", "4i", 0.3292, 0, 0.4311], ["Cu", "4i", 0.0064, 0, 0.6736], ["Cu", "4i", 0.3327, 0, 0.1049]], "relaxed_in": "r²SCAN", "starting_structure": "a calculated one from the Alexandria database"}, "values": {"filled_shells": {"Ti 3d": {"electrons_per_atom": 2.9, "centre_eV": -2.84, "lower_mark_eV": -5.7, "upper_mark_eV": -0.5}, "Pt 5d": {"electrons_per_atom": 9.0, "centre_eV": -4.01, "lower_mark_eV": -5.8, "upper_mark_eV": -1.7}, "Cu 3d": {"electrons_per_atom": 9.7, "centre_eV": -3.17, "lower_mark_eV": -4.8, "upper_mark_eV": -2.0}}, "states_at_the_fermi_level_per_eV_per_atom": 0.4, "mean_states_per_eV_per_atom_in_ranges_from_the_fermi_level": {"−1.5 to 0 eV": 0.53, "−0.3 to 0 eV": 0.32, "0 to 0.3 eV": 0.46, "0 to 1.5 eV": 0.87}, "shares_at_the_fermi_level_percent": {"Ti 3d": 44, "Pt 5d": 16, "Cu 3d": 10, "the rest": 30}, "states_at_the_fermi_level_per_eV_per_atom_of_its_element": {"Ti 3d": 0.8, "Pt 5d": 0.2, "Cu 3d": 0.089}}, "ground_state": {"method": "r²SCAN", "program": "our DFT code", "energy_above_hull_meV_per_atom": 56, "magnetic_order": "none"}, "notes_on_the_results": {"notes": ["Within 1.5 eV of the Fermi level the density of states, per eV and atom and averaged over about 0.1 eV, is highest (1.83) at +1.20 eV. Within 1.5 eV of the Fermi level it is lowest (0.31) at −0.20 eV."]}, "run_times": {"this_property": ["Our DFT code, r²SCAN single point with density of states (9 atoms, 11×11×11 k-mesh, 20×20×20 k-mesh for the density of states): 1.9 min on 16 vCPUs (AMD EPYC)."]}}